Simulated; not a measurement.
{"formula": "Mn2IrSi", "space_group": "I-4m2", "property": "relaxed structure and formation energy", "method": {"name": "r²SCAN", "program": "dft", "known_error": "On magnetic metals in our tests, it missed measured formation enthalpies by 0.08 eV per atom and volumes by 2% on average. Its competing phases and elements may have used any of our builds. Put on one zero, their energies agreed within 0.13 meV per atom in nine of ten, but about one magnetic run in fifty ended in another state."}, "notes": ["A learned potential took the relaxation's first steps, and DFT finished it. No distortion of lower symmetry was looked for, except any that an order of spins or orbitals brings, so the crystal may be unstable against one.", "The values with spin–orbit coupling rest on a further run, with no atom moved and the spins started along c. All the others leave it out.", "The hull is built from a list of measured and predicted phases of these elements, in the same method. Most of those were relaxed by a learned potential and then loosely by DFT, which in a few left the potential's cell as it was.", "In our tests the cohesive energies of 22 transition metals missed by 0.4 eV per atom on average, and a compound carries its elements' errors in proportion.", "The states at the Fermi level are averaged over about 0.1 eV.", "A label such as Mn1 counts that element's sites, in the structure's order.", "The formation energy is relative to antiferromagnetic δ-Mn (lower in r²SCAN than its usual form), fcc Ir and diamond Si.", "Our list of phases has no other structure of this formula, so none was compared.", "r²SCAN can give a metal moments that are too large, or that the real one lacks, and can choose the wrong order.", "r²SCAN's large moments on Mn made several metals' volumes over 5% too large in our tests."], "caution": "Some of these results are doubtful; see the notes after them.", "structure": {"cell": {"a": 3.867, "c": 7.065}, "sites": [["Mn", "2a", 0, 0, 0], ["Mn", "2c", 0, 0.5, 0.25], ["Ir", "2b", 0, 0, 0.5], ["Si", "2d", 0, 0.5, 0.75]], "relaxed_in": "r²SCAN", "before_relaxation": {"source": "a calculated one from the Alexandria database", "space_group": "I-4m2", "cell": {"a": 3.816, "c": 7.019}, "sites": [["Mn", "2a", 0, 0, 0], ["Mn", "2c", 0, 0.5, 0.25], ["Ir", "2b", 0, 0, 0.5], ["Si", "2d", 0, 0.5, 0.75]]}}, "values": {"formation_energy_eV_per_atom": -0.47, "energy_above_hull_meV_per_atom": 100, "cohesive_energy_eV_per_atom": 5.03, "band_gap_eV": 0.0, "states_at_fermi_level_per_eV_per_atom": 0.46, "unenhanced_sommerfeld_coefficient_mJ_per_K2_per_mol_of_atoms": 1.09, "density_g_per_cm3": 10.38, "volume_Å3_per_atom": 13.21, "magnetic_order": "antiferromagnetic", "kind_of_order_is_decided_in_this_method": false, "net_moment_μB_per_formula_unit": 0.0, "formation_energy_with_spin_orbit_eV_per_atom": -0.463, "band_gap_with_spin_orbit_eV": 0.0, "states_at_fermi_level_with_spin_orbit_per_eV_per_atom": 0.48, "dimensions_of_bonding": 3, "is_polar": false, "nearest_neighbours_Å": {"Mn–Ir": 2.62, "Mn–Mn": 2.62, "Mn–Si": 2.62}, "neighbours": {"Mn1": "4 Mn at 2.62 Å, 4 Si at 2.62 Å and 4 Ir at 2.73 Å [cuboctahedron]", "Mn2": "4 Mn at 2.62 Å, 4 Ir at 2.62 Å and 4 Si at 2.73 Å [cuboctahedron]", "Ir": "8 Mn (4 at 2.62 and 4 at 2.73 Å) and 4 Si at 2.62 Å [cuboctahedron]", "Si": "8 Mn (4 at 2.62 and 4 at 2.73 Å) and 4 Ir at 2.62 Å [cuboctahedron]"}, "shortest_distances_of_other_pairs_Å": {"Ir–Ir": 3.87, "Si–Si": 3.87}, "lowest_mixture_of_other_formulas": [{"formula": "Mn3IrSi", "space_group": "P2_13", "share_of_atoms": 0.625, "formation_energy_eV_per_atom": -0.483, "structure_is_from": "the Materials Project"}, {"formula": "MnIrSi", "space_group": "Pnma", "share_of_atoms": 0.375, "formation_energy_eV_per_atom": -0.715, "structure_is_from": "the Materials Project"}], "energy_above_that_mixture_meV_per_atom": 100}, "notes_on_the_results": {"notes": ["The magnetic order is undecided, since the lowest states are too close to rank with confidence.", "In its magnetic order, a distortion strains the crystal by up to 1.9% and shifts atoms by up to 0.05 Å, which is averaged out in the structure that is given."]}, "run_times": {"relaxation_and_ground_state": ["The learned potential PET-OMat, first guess at the structure, which DFT may not use (4 atoms): 8 s on 4 vCPUs (Intel Xeon).", "r²SCAN single point, 19 runs (spin-polarised): from 8 s (4 atoms, 200 k-points) to 42 s (8 atoms, 300 k-points, light settings) on 4 vCPUs (Intel Xeon), summing to 6.7 min.", "r²SCAN single point, 6 runs (spin-polarised): from 7 s (16 atoms, 150 k-points, light settings) to 60 s (16 atoms, 440 k-points) on 16 vCPUs, summing to 2.2 min.", "r²SCAN relaxation (4 atoms, 800 k-points, spin-polarised, 9 steps): 46 s on 4 vCPUs (Intel Xeon).", "r²SCAN relaxation, 4 runs (spin-polarised): from 16 s (8 atoms, 400 k-points, 5 steps) to 29 s (4 atoms, 4,000 k-points, 8 steps) on 16 vCPUs, summing to 92 s.", "r²SCAN single point with band energies (8 atoms, 882 k-points, bands at 636 k-points, spin-polarised): 69 s on 16 vCPUs (Intel Xeon).", "r²SCAN single point with density of states (8 atoms, 192 k-points, 1,536-point k-mesh for the density of states, spin-polarised): 23 s on 16 vCPUs (Intel Xeon).", "r²SCAN+SOC single point with density of states (8 atoms, 192 k-points, 1,536-point k-mesh for the density of states): 54 s on 16 vCPUs (Intel Xeon).", "Together these used 2.2 vCPU-hours."]}}